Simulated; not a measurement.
{"formula": "B6N6H10", "space_group": "C2/c", "property": "Bader charges", "method": {"name": "r²SCAN+rVV10, with Bader's analysis of the density", "program": "our DFT code", "known_error": "In our tests on over 100 crystals, our DFT code's and VASP's mean charges of an element differed by 0.01 e in the median, and by about 0.3 e at most, in perchlorates, where our DFT code's match a calculation with all the electrons."}, "notes": ["Sites are numbered by element in the order of the structure's list, and are given only where an element's atoms differ by 0.05 e or more.", "A Bader charge is not an oxidation state: in a salt it's usually smaller, and in an alloy it also counts how the atoms share the space.", "Our own script averages the atoms' charges, and gives any maximum of the density on a bond between two like atoms of a non-metal or metalloid to those atoms.", "The remaining notes are on the crystal's structure and ground state.", "In a crystal of molecules, the gap in r²SCAN+rVV10 was typically 35 to 45% narrower than by G₀W₀ in our tests."], "values": {"mean_charges_e": {"B": 2.2, "N": -1.99, "H": -0.13}, "charges_of_unlike_sites_e": {"B1": 2.18, "B2": 2.3, "B3": 2.18, "B4": 2.18, "N1": -2.29, "N2": -1.93, "N3": -1.92, "N4": -1.93, "H1": -0.67, "H2": 0.41, "H3": 0.42, "H4": 0.41, "H5": -0.67, "H6": -0.68}, "mean_basin_volumes_Å3": {"B": 2.5, "N": 17.8, "H": 7.8}}, "structure": {"cell": {"a": 9.141, "b": 20.083, "c": 5.275, "beta": 124.02}, "sites": [["B", "4e", 0, 0.0743, 0.25], ["B", "4e", 0, 0.2928, 0.25], ["B", "8f", 0.0855, 0.1825, 0.1339], ["B", "8f", 0.0886, 0.4016, 0.1379], ["N", "4e", 0, 0.2197, 0.25], ["N", "4e", 0, 0.4364, 0.25], ["N", "8f", 0.0794, 0.1118, 0.1284], ["N", "8f", 0.0829, 0.3309, 0.1335], ["H", "4e", 0, 0.0148, 0.25], ["H", "4e", 0, 0.4866, 0.25], ["H", "8f", 0.1394, 0.0874, 0.0432], ["H", "8f", 0.1441, 0.3067, 0.0505], ["H", "8f", 0.1621, 0.2102, 0.0395], ["H", "8f", 0.1654, 0.4313, 0.0484]], "relaxed_in": "r²SCAN+rVV10", "starting_structure": "a calculated one from the Materials Cloud three-dimensional crystals database, as copied in the data set Massive Atomic Diversity"}, "ground_state": {"method": "r²SCAN+rVV10", "program": "our DFT code", "energy_above_hull_meV_per_atom": 123, "magnetic_order": "none"}, "run_times": {"this_property": ["Our DFT code, r²SCAN+rVV10 single point with Bader charges (44 atoms, 105 k-points): 17 s on 16 vCPUs (AMD EPYC)."]}}